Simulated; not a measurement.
{"material": "amorphous Sc₀.₆Zr₀.₄O₁.₂₄N₀.₃₁ on GaN", "family": "amorphous insulators on GaN and silicon carbide", "design": {"channel": "GaN", "host": "Sc", "guest": "Zr", "share": 0.4, "nitrogen": 0.2}, "what": "one periodic stack of amorphous Sc₀.₆Zr₀.₄O₁.₂₄N₀.₃₁ and GaN(0001), with two interfaces", "formula": "Ga120Sc27Zr18H18N135O63", "method": "Quenched from the melt with the learned potential PET-MAD, and partly relaxed in r²SCAN with the channel's inner planes held. The barriers use this stack's line-up, HSE06 edges for the channel, and dielectric-dependent PBE0 edges for the vibrating glass. The channel is two mirrored halves, whose backs are capped with hydrogen and face each other across a gap.", "check_against_measurements": {"summary": "Barriers for holes were compared with 18 photoemission values from three groups, mostly of simple oxides on GaN. A change of insulator within one group's values was 0.63 eV off, against 1.03 eV for predicting no change, but among the metal oxides alone it was hardly better than predicting no change. Barriers for electrons failed the same check (1.6 eV off, no better than no change), and oxynitrides, the interface's own dipole and the other properties are unchecked.", "properties": {"barrier for holes": {"bar": "missed, with an error in a change of 0.63 eV, where 0.5 was allowed and predicting no change gives 1.03", "least_change_taken_as_resolved": "0.65 eV"}}, "failed": {"barrier for electrons": "an error in a change of 1.63 eV, against a bar of 0.50 and 1.60 for predicting no change"}}, "known_limit": "Against 12 measured cases on GaN and SiC, ten of this method's conduction edges were within about 0.8 eV, as often high as low. MgO's was about 3 eV too low, and that of an oxide of Al and Ti 1.5 eV too high. So a change in the barrier for electrons between insulators was no better than predicting none.", "caveats": ["By our own rule, a cell is partly crystallised if its cations' strongest Bragg peak is over half a perfect crystal's. Glassy ones have 0.15 to 0.4 of it, and some lie between.", "The hybrid's gaps of these glasses can miss those of real films by about 2 eV either way. Silica's is 9.9 eV against a measured 8.9 (Afanas'ev and Stesmans, 2000), and MgO's barriers on GaN are 2.3 eV for holes and 0.1 for electrons, against a measured 1.2 and 2.8 (Supardan and colleagues, 2019)."], "quench_ps": 13.8, "partly_crystallised": false, "strongest_bragg_peak_of_the_cations": 0.466, "barriers_ev": {"electrons": 1.586, "holes": -0.419}, "r2scan_gap_at_one_k_point_ev": 1.429, "largest_force_left_ev_angstrom": 0.093, "structure_from_learned_potential": {"lattice_angstrom": [[9.567, 5.524, 0.0], [-9.567, 5.524, 0.0], [0.0, 0.0, 46.871]], "sites_fractional": [["Ga", 0.9959, 0.5016, 0.5975], ["Ga", 0.1672, 0.8345, 0.5996], ["Ga", 0.9977, 0.9978, 0.5993], ["Ga", 0.1657, 0.3345, 0.5899], ["Ga", 0.3299, 0.6655, 0.5988], ["Ga", 0.3323, 0.1642, 0.6002], ["Ga", 0.499, 0.5011, 0.5997], ["Ga", 0.6689, 0.8381, 0.6002], ["Ga", 0.4999, 0.0005, 0.5978], ["Ga", 0.661, 0.331, 0.5988], ["Ga", 0.832, 0.6673, 0.5977], ["Ga", 0.8312, 0.1681, 0.5966], ["N", 0.1652, 0.6671, 0.5847], ["N", 0.332, 0.0007, 0.5848], ["N", 0.1658, 0.166, 0.5856], ["N", 0.3341, 0.5012, 0.5845], ["N", 0.4991, 0.8309, 0.5859], ["N", 0.4944, 0.333, 0.5856], ["N", 0.6638, 0.6685, 0.5858], ["N", 0.8345, 0.0013, 0.5848], ["N", 0.6647, 0.1679, 0.5841], ["N", 0.8279, 0.4984, 0.5845], ["N", 0.0004, 0.8341, 0.5848], ["N", 0.9992, 0.336, 0.5841], ["Ga", 0.1667, 0.6674, 0.5432], ["Ga", 0.3329, 0.9998, 0.5434], ["Ga", 0.1668, 0.164, 0.5426], ["Ga", 0.3361, 0.5026, 0.5422], ["Ga", 0.5004, 0.8332, 0.5436], ["Ga", 0.4992, 0.3333, 0.5437], ["Ga", 0.6664, 0.6673, 0.5437], ["Ga", 0.8333, 0.9993, 0.5432], ["Ga", 0.6656, 0.167, 0.5428], ["Ga", 0.8319, 0.4997, 0.543], ["Ga", 0.0004, 0.8332, 0.5433], ["Ga", 0.998, 0.3338, 0.5418], ["N", 0.0, 0.5, 0.5295], ["N", 0.1667, 0.8333, 0.5295], ["N", 0.0, 0.0, 0.5295], ["N", 0.1667, 0.3333, 0.5295], ["N", 0.3333, 0.6667, 0.5295], ["N", 0.3333, 0.1667, 0.5295], ["N", 0.5, 0.5, 0.5295], ["N", 0.6667, 0.8333, 0.5295], ["N", 0.5, 0.0, 0.5295], ["N", 0.6667, 0.3333, 0.5295], ["N", 0.8333, 0.6667, 0.5295], ["N", 0.8333, 0.1667, 0.5295], ["Ga", 0.0, 0.5, 0.4878], ["Ga", 0.1667, 0.8333, 0.4878], ["Ga", 0.0, 0.0, 0.4878], ["Ga", 0.1667, 0.3333, 0.4878], ["Ga", 0.3333, 0.6667, 0.4878], ["Ga", 0.3333, 0.1667, 0.4878], ["Ga", 0.5, 0.5, 0.4878], ["Ga", 0.6667, 0.8333, 0.4878], ["Ga", 0.5, 0.0, 0.4878], ["Ga", 0.6667, 0.3333, 0.4878], ["Ga", 0.8333, 0.6667, 0.4878], ["Ga", 0.8333, 0.1667, 0.4878], ["N", 0.1667, 0.6667, 0.4741], ["N", 0.3333, 1.0, 0.4741], ["N", 0.1667, 0.1667, 0.4741], ["N", 0.3333, 0.5, 0.4741], ["N", 0.5, 0.8333, 0.4741], ["N", 0.5, 0.3333, 0.4741], ["N", 0.6667, 0.6667, 0.4741], ["N", 0.8333, 1.0, 0.4741], ["N", 0.6667, 0.1667, 0.4741], ["N", 0.8333, 0.5, 0.4741], ["N", 0.0, 0.8333, 0.4741], ["N", 1.0, 0.3333, 0.4741], ["Ga", 0.1667, 0.6667, 0.4324], ["Ga", 0.3333, 1.0, 0.4324], ["Ga", 0.1667, 0.1667, 0.4324], ["Ga", 0.3333, 0.5, 0.4324], ["Ga", 0.5, 0.8333, 0.4324], ["Ga", 0.5, 0.3333, 0.4324], ["Ga", 0.6667, 0.6667, 0.4324], ["Ga", 0.8333, 1.0, 0.4324], ["Ga", 0.6667, 0.1667, 0.4324], ["Ga", 0.8333, 0.5, 0.4324], ["Ga", 0.0, 0.8333, 0.4324], ["Ga", 1.0, 0.3333, 0.4324], ["N", 0.0, 0.5, 0.4187], ["N", 0.1667, 0.8333, 0.4187], ["N", 0.0, 0.0, 0.4187], ["N", 0.1667, 0.3333, 0.4187], ["N", 0.3333, 0.6667, 0.4187], ["N", 0.3333, 0.1667, 0.4187], ["N", 0.5, 0.5, 0.4187], ["N", 0.6667, 0.8333, 0.4187], ["N", 0.5, 0.0, 0.4187], ["N", 0.6667, 0.3333, 0.4187], ["N", 0.8333, 0.6667, 0.4187], ["N", 0.8333, 0.1667, 0.4187], ["Ga", 0.0, 0.5, 0.377], ["Ga", 0.1667, 0.8333, 0.377], ["Ga", 0.0, 0.0, 0.377], ["Ga", 0.1667, 0.3333, 0.377], ["Ga", 0.3333, 0.6667, 0.377], ["Ga", 0.3333, 0.1667, 0.377], ["Ga", 0.5, 0.5, 0.377], ["Ga", 0.6667, 0.8333, 0.377], ["Ga", 0.5, 0.0, 0.377], ["Ga", 0.6667, 0.3333, 0.377], ["Ga", 0.8333, 0.6667, 0.377], ["Ga", 0.8333, 0.1667, 0.377], ["N", 0.1667, 0.6667, 0.3633], ["N", 0.3333, 1.0, 0.3633], ["N", 0.1667, 0.1667, 0.3633], ["N", 0.3333, 0.5, 0.3633], ["N", 0.5, 0.8333, 0.3633], ["N", 0.5, 0.3333, 0.3633], ["N", 0.6667, 0.6667, 0.3633], ["N", 0.8333, 1.0, 0.3633], ["N", 0.6667, 0.1667, 0.3633], ["N", 0.8333, 0.5, 0.3633], ["N", 0.0, 0.8333, 0.3633], ["N", 1.0, 0.3333, 0.3633], ["H", 0.3333, 1.0, 0.3416], ["H", 0.1667, 0.1667, 0.3416], ["H", 0.3333, 0.5, 0.3416], ["H", 0.5, 0.8333, 0.3416], ["H", 0.6667, 0.6667, 0.3416], ["H", 0.6667, 0.1667, 0.3416], ["H", 0.8333, 0.5, 0.3416], ["H", 0.0, 0.8333, 0.3416], ["H", 1.0, 0.3333, 0.3416], ["Ga", 0.006, 0.5007, 0.0008], ["Ga", 0.1749, 0.8394, 0.0018], ["Ga", 0.0022, 0.0054, 0.0004], ["Ga", 0.171, 0.3381, 0.9993], ["Ga", 0.3391, 0.6699, 0.9994], ["Ga", 0.3408, 0.1706, 0.0003], ["Ga", 0.5009, 0.5011, 0.9986], ["Ga", 0.6706, 0.8401, 0.9989], ["Ga", 0.5042, 0.0034, 0.9989], ["Ga", 0.6682, 0.3345, 0.0006], ["Ga", 0.8362, 0.6691, 0.0074], ["Ga", 0.8379, 0.1696, 0.9983], ["N", 0.1716, 0.6693, 0.0138], ["N", 0.3393, 0.0045, 0.0147], ["N", 0.1706, 0.1704, 0.0133], ["N", 0.3369, 0.503, 0.0131], ["N", 0.5036, 0.8354, 0.0133], ["N", 0.5052, 0.3395, 0.0142], ["N", 0.6683, 0.6702, 0.0125], ["N", 0.8356, 0.0028, 0.0137], ["N", 0.672, 0.1701, 0.0136], ["N", 0.838, 0.5021, 0.0134], ["N", 0.0039, 0.8377, 0.0133], ["N", 0.0035, 0.3339, 0.0137], ["Ga", 0.168, 0.6668, 0.0555], ["Ga", 0.3353, 0.0013, 0.0558], ["Ga", 0.1678, 0.1679, 0.0552], ["Ga", 0.3334, 0.5003, 0.0551], ["Ga", 0.5003, 0.8339, 0.0551], ["Ga", 0.5004, 0.334, 0.0555], ["Ga", 0.6643, 0.667, 0.0557], ["Ga", 0.8333, 0.0008, 0.0552], ["Ga", 0.6674, 0.1663, 0.0551], ["Ga", 0.8337, 0.4981, 0.0563], ["Ga", 0.0024, 0.836, 0.0563], ["Ga", 0.0004, 0.3324, 0.0553], ["N", 0.0, 0.5, 0.0691], ["N", 0.1667, 0.8333, 0.0691], ["N", 0.0, 0.0, 0.0691], ["N", 0.1667, 0.3333, 0.0691], ["N", 0.3333, 0.6667, 0.0691], ["N", 0.3333, 0.1667, 0.0691], ["N", 0.5, 0.5, 0.0691], ["N", 0.6667, 0.8333, 0.0691], ["N", 0.5, 0.0, 0.0691], ["N", 0.6667, 0.3333, 0.0691], ["N", 0.8333, 0.6667, 0.0691], ["N", 0.8333, 0.1667, 0.0691], ["Ga", 0.0, 0.5, 0.1108], ["Ga", 0.1667, 0.8333, 0.1108], ["Ga", 0.0, 0.0, 0.1108], ["Ga", 0.1667, 0.3333, 0.1108], ["Ga", 0.3333, 0.6667, 0.1108], ["Ga", 0.3333, 0.1667, 0.1108], ["Ga", 0.5, 0.5, 0.1108], ["Ga", 0.6667, 0.8333, 0.1108], ["Ga", 0.5, 0.0, 0.1108], ["Ga", 0.6667, 0.3333, 0.1108], ["Ga", 0.8333, 0.6667, 0.1108], ["Ga", 0.8333, 0.1667, 0.1108], ["N", 0.1667, 0.6667, 0.1245], ["N", 0.3333, 1.0, 0.1245], ["N", 0.1667, 0.1667, 0.1245], ["N", 0.3333, 0.5, 0.1245], ["N", 0.5, 0.8333, 0.1245], ["N", 0.5, 0.3333, 0.1245], ["N", 0.6667, 0.6667, 0.1245], ["N", 0.8333, 1.0, 0.1245], ["N", 0.6667, 0.1667, 0.1245], ["N", 0.8333, 0.5, 0.1245], ["N", 0.0, 0.8333, 0.1245], ["N", 1.0, 0.3333, 0.1245], ["Ga", 0.1667, 0.6667, 0.1662], ["Ga", 0.3333, 1.0, 0.1662], ["Ga", 0.1667, 0.1667, 0.1662], ["Ga", 0.3333, 0.5, 0.1662], ["Ga", 0.5, 0.8333, 0.1662], ["Ga", 0.5, 0.3333, 0.1662], ["Ga", 0.6667, 0.6667, 0.1662], ["Ga", 0.8333, 1.0, 0.1662], ["Ga", 0.6667, 0.1667, 0.1662], ["Ga", 0.8333, 0.5, 0.1662], ["Ga", 0.0, 0.8333, 0.1662], ["Ga", 1.0, 0.3333, 0.1662], ["N", 0.0, 0.5, 0.1799], ["N", 0.1667, 0.8333, 0.1799], ["N", 0.0, 0.0, 0.1799], ["N", 0.1667, 0.3333, 0.1799], ["N", 0.3333, 0.6667, 0.1799], ["N", 0.3333, 0.1667, 0.1799], ["N", 0.5, 0.5, 0.1799], ["N", 0.6667, 0.8333, 0.1799], ["N", 0.5, 0.0, 0.1799], ["N", 0.6667, 0.3333, 0.1799], ["N", 0.8333, 0.6667, 0.1799], ["N", 0.8333, 0.1667, 0.1799], ["Ga", 0.0, 0.5, 0.2216], ["Ga", 0.1667, 0.8333, 0.2216], ["Ga", 0.0, 0.0, 0.2216], ["Ga", 0.1667, 0.3333, 0.2216], ["Ga", 0.3333, 0.6667, 0.2216], ["Ga", 0.3333, 0.1667, 0.2216], ["Ga", 0.5, 0.5, 0.2216], ["Ga", 0.6667, 0.8333, 0.2216], ["Ga", 0.5, 0.0, 0.2216], ["Ga", 0.6667, 0.3333, 0.2216], ["Ga", 0.8333, 0.6667, 0.2216], ["Ga", 0.8333, 0.1667, 0.2216], ["N", 0.1667, 0.6667, 0.2353], ["N", 0.3333, 1.0, 0.2353], ["N", 0.1667, 0.1667, 0.2353], ["N", 0.3333, 0.5, 0.2353], ["N", 0.5, 0.8333, 0.2353], ["N", 0.5, 0.3333, 0.2353], ["N", 0.6667, 0.6667, 0.2353], ["N", 0.8333, 1.0, 0.2353], ["N", 0.6667, 0.1667, 0.2353], ["N", 0.8333, 0.5, 0.2353], ["N", 0.0, 0.8333, 0.2353], ["N", 1.0, 0.3333, 0.2353], ["H", 0.3333, 1.0, 0.2571], ["H", 0.1667, 0.1667, 0.2571], ["H", 0.3333, 0.5, 0.2571], ["H", 0.5, 0.8333, 0.2571], ["H", 0.6667, 0.6667, 0.2571], ["H", 0.6667, 0.1667, 0.2571], ["H", 0.8333, 0.5, 0.2571], ["H", 0.0, 0.8333, 0.2571], ["H", 1.0, 0.3333, 0.2571], ["Sc", 0.3602, 0.5203, 0.9303], ["Sc", 0.2698, 0.0166, 0.7273], ["O", 0.3177, 0.7052, 0.8011], ["O", 0.8079, 0.2935, 0.6892], ["O", 0.6668, 0.1592, 0.8501], ["O", 0.4475, 0.1605, 0.6921], ["N", 0.4305, 0.8345, 0.8568], ["O", 0.0044, 0.8754, 0.8129], ["O", 0.6299, 0.4497, 0.8964], ["N", 0.9267, 0.4829, 0.8535], ["Sc", 0.4556, 0.2965, 0.8747], ["Sc", 0.5175, 0.3529, 0.9377], ["O", 0.4716, 0.5898, 0.8268], ["O", 0.1781, 0.3452, 0.9586], ["O", 0.1537, 0.9894, 0.6886], ["O", 0.3415, 0.7052, 0.7439], ["O", 0.343, 0.3284, 0.9133], ["O", 0.347, 0.6702, 0.9588], ["O", 0.6428, 0.3352, 0.6378], ["Zr", 0.7661, 0.041, 0.6642], ["O", 0.4996, 0.9989, 0.6367], ["Sc", 0.383, 0.884, 0.7739], ["O", 0.516, 0.6787, 0.9082], ["O", 0.7331, 0.2835, 0.8004], ["O", 0.065, 0.0209, 0.8615], ["O", 0.3258, 0.1547, 0.6403], ["Zr", 0.2013, 0.5295, 0.7779], ["O", 0.7116, 0.8463, 0.8452], ["O", 0.3999, 0.1047, 0.8576], ["Zr", 0.6776, 0.1798, 0.9384], ["Sc", 0.5072, 0.8388, 0.9346], ["O", 0.8335, 0.6814, 0.6372], ["O", 0.1687, 0.5205, 0.6902], ["N", 0.5106, 0.6804, 0.6895], ["O", 0.8456, 0.864, 0.9042], ["O", 0.0221, 0.1826, 0.9124], ["Sc", 0.5204, 0.026, 0.8783], ["N", 0.5117, 0.0068, 0.959], ["Zr", 0.8663, 0.433, 0.7713], ["Zr", 0.1589, 0.6772, 0.9386], ["N", 0.1215, 0.0322, 0.7499], ["O", 0.4638, 0.0288, 0.741], ["O", 0.6082, 0.0128, 0.691], ["O", 0.666, 0.011, 0.9112], ["Zr", 0.0228, 0.8275, 0.7713], ["O", 0.8414, 0.3397, 0.9121], ["O", 0.695, 0.8617, 0.6399], ["Sc", 0.1073, 0.1784, 0.7757], ["N", 0.1387, 0.8107, 0.8567], ["O", 0.3055, 0.8214, 0.6909], ["N", 0.0154, 0.6698, 0.9095], ["Sc", 0.6844, 0.7243, 0.8806], ["N", 0.3481, 0.178, 0.9604], ["O", 0.012, 0.3951, 0.799], ["Zr", 0.3429, 0.5316, 0.6712], ["O", 0.2952, 0.6214, 0.6373], ["Zr", 0.3584, 0.986, 0.6628], ["Sc", 0.5134, 0.8275, 0.7153], ["Sc", 0.8124, 0.4426, 0.663], ["O", 0.9991, 0.0181, 0.9605], ["O", 0.7146, 0.9241, 0.7346], ["Sc", 0.9187, 0.9706, 0.724], ["O", 0.5789, 0.9369, 0.7911], ["O", 0.9573, 0.1878, 0.8485], ["O", 0.5188, 0.34, 0.8291], ["Sc", 0.1105, 0.2114, 0.8729], ["Zr", 0.2419, 0.7193, 0.8758], ["N", 0.269, 0.3967, 0.7796], ["Zr", 0.0282, 0.8479, 0.8902], ["Zr", 0.9968, 0.817, 0.6625], ["O", 0.8423, 0.6838, 0.8664], ["O", 0.839, 0.8095, 0.6896], ["O", 0.9732, 0.1662, 0.7424], ["O", 0.2053, 0.1687, 0.8126], ["N", 0.6696, 0.5013, 0.684], ["Sc", 0.491, 0.336, 0.6645], ["Sc", 0.5381, 0.1713, 0.8199], ["O", 0.7808, 0.2287, 0.744], ["Zr", 0.8382, 0.0022, 0.9339], ["Sc", 0.2148, 0.0035, 0.8324], ["Sc", 0.956, 0.3008, 0.7167], ["O", 0.9528, 0.1166, 0.6871], ["O", 0.1849, 0.8254, 0.7483], ["Sc", 0.6639, 0.6765, 0.6638], ["O", 0.1753, 0.0142, 0.9143], ["N", 0.1727, 0.8321, 0.6401], ["Sc", 0.9619, 0.672, 0.8319], ["O", 0.8321, 0.1784, 0.6352], ["O", 0.6671, 0.3384, 0.9608], ["Zr", 0.3668, 0.3821, 0.8173], ["N", 0.9854, 0.6502, 0.6898], ["O", 0.6826, 0.8583, 0.9592], ["N", 0.3311, 0.8393, 0.9113], ["O", 0.0156, 0.9999, 0.6387], ["Sc", 0.1705, 0.6699, 0.7202], ["O", 0.7512, 0.4576, 0.7416], ["O", 0.3556, 0.0103, 0.802], ["Zr", 0.8108, 0.6161, 0.7147], ["Sc", 0.622, 0.1759, 0.7144], ["Zr", 0.8715, 0.3017, 0.8333], ["Sc", 0.9079, 0.9854, 0.8313], ["Sc", 0.3429, 0.0065, 0.9372], ["O", 0.9804, 0.502, 0.6366], ["Sc", 0.7604, 0.0595, 0.7662], ["O", 0.048, 0.4817, 0.7438], ["O", 0.3053, 0.3385, 0.859], ["O", 0.8656, 0.7775, 0.7448], ["Zr", 0.1849, 0.1704, 0.9398], ["Zr", 0.8422, 0.5017, 0.8905], ["O", 0.3004, 0.3313, 0.6785], ["Sc", 0.1453, 0.1419, 0.6677], ["O", 0.186, 0.5281, 0.9108], ["O", 0.5103, 0.1697, 0.9111], ["N", 0.8474, 0.1759, 0.9576], ["O", 0.1875, 0.8417, 0.9626], ["Sc", 0.1441, 0.6443, 0.6587], ["O", 0.4908, 0.5102, 0.6397], ["O", 0.4977, 0.4997, 0.9591], ["N", 0.9616, 0.6275, 0.7885], ["Sc", 0.0094, 0.3477, 0.9339], ["O", 0.9008, 0.0608, 0.7939], ["O", 0.026, 0.5025, 0.9617], ["Zr", 0.5129, 0.7859, 0.824]]}, "structure_after_r2scan": {"lattice_angstrom": [[9.567, 5.524, 0.0], [-9.567, 5.524, 0.0], [0.0, 0.0, 46.871]], "sites_fractional": [["Ga", 0.9948, 0.4998, 0.5979], ["Ga", 0.1663, 0.8327, 0.6003], ["Ga", 0.9972, 0.996, 0.5996], ["Ga", 0.1655, 0.3335, 0.5906], ["Ga", 0.329, 0.6637, 0.5989], ["Ga", 0.3323, 0.162, 0.6006], ["Ga", 0.4987, 0.4997, 0.5999], ["Ga", 0.6684, 0.837, 0.6007], ["Ga", 0.4996, 0.9991, 0.5985], ["Ga", 0.6606, 0.3297, 0.5991], ["Ga", 0.8314, 0.6661, 0.5981], ["Ga", 0.8305, 0.1664, 0.597], ["N", 0.1642, 0.6653, 0.5848], ["N", 0.332, 0.9987, 0.585], ["N", 0.1657, 0.1648, 0.5857], ["N", 0.334, 0.5, 0.5844], ["N", 0.4985, 0.8297, 0.5859], ["N", 0.4941, 0.3318, 0.5855], ["N", 0.6635, 0.6677, 0.5858], ["N", 0.8341, 0.0, 0.5849], ["N", 0.664, 0.1664, 0.5842], ["N", 0.8273, 0.4975, 0.5846], ["N", 0.9999, 0.8327, 0.5849], ["N", 0.9988, 0.3344, 0.5841], ["Ga", 0.1666, 0.6674, 0.5435], ["Ga", 0.333, 0.9995, 0.5437], ["Ga", 0.1669, 0.1639, 0.543], ["Ga", 0.3359, 0.5023, 0.5425], ["Ga", 0.5004, 0.8332, 0.544], ["Ga", 0.4992, 0.3331, 0.544], ["Ga", 0.6665, 0.6674, 0.544], ["Ga", 0.8332, 0.9991, 0.5435], ["Ga", 0.6654, 0.1668, 0.5431], ["Ga", 0.8319, 0.4997, 0.5433], ["Ga", 0.0005, 0.833, 0.5436], ["Ga", 0.9981, 0.3338, 0.5422], ["N", 0.0, 0.5, 0.5295], ["N", 0.1667, 0.8333, 0.5295], ["N", 0.0, 0.0, 0.5295], ["N", 0.1667, 0.3333, 0.5295], ["N", 0.3333, 0.6667, 0.5295], ["N", 0.3333, 0.1667, 0.5295], ["N", 0.5, 0.5, 0.5295], ["N", 0.6667, 0.8333, 0.5295], ["N", 0.5, 0.0, 0.5295], ["N", 0.6667, 0.3333, 0.5295], ["N", 0.8333, 0.6667, 0.5295], ["N", 0.8333, 0.1667, 0.5295], ["Ga", 0.0, 0.5, 0.4878], ["Ga", 0.1667, 0.8333, 0.4878], ["Ga", 0.0, 0.0, 0.4878], ["Ga", 0.1667, 0.3333, 0.4878], ["Ga", 0.3333, 0.6667, 0.4878], ["Ga", 0.3333, 0.1667, 0.4878], ["Ga", 0.5, 0.5, 0.4878], ["Ga", 0.6667, 0.8333, 0.4878], ["Ga", 0.5, 0.0, 0.4878], ["Ga", 0.6667, 0.3333, 0.4878], ["Ga", 0.8333, 0.6667, 0.4878], ["Ga", 0.8333, 0.1667, 0.4878], ["N", 0.1667, 0.6667, 0.4741], ["N", 0.3333, 1.0, 0.4741], ["N", 0.1667, 0.1667, 0.4741], ["N", 0.3333, 0.5, 0.4741], ["N", 0.5, 0.8333, 0.4741], ["N", 0.5, 0.3333, 0.4741], ["N", 0.6667, 0.6667, 0.4741], ["N", 0.8333, 1.0, 0.4741], ["N", 0.6667, 0.1667, 0.4741], ["N", 0.8333, 0.5, 0.4741], ["N", 0.0, 0.8333, 0.4741], ["N", 1.0, 0.3333, 0.4741], ["Ga", 0.1667, 0.6667, 0.4324], ["Ga", 0.3333, 1.0, 0.4324], ["Ga", 0.1667, 0.1667, 0.4324], ["Ga", 0.3333, 0.5, 0.4324], ["Ga", 0.5, 0.8333, 0.4324], ["Ga", 0.5, 0.3333, 0.4324], ["Ga", 0.6667, 0.6667, 0.4324], ["Ga", 0.8333, 1.0, 0.4324], ["Ga", 0.6667, 0.1667, 0.4324], ["Ga", 0.8333, 0.5, 0.4324], ["Ga", 0.0, 0.8333, 0.4324], ["Ga", 1.0, 0.3333, 0.4324], ["N", 0.0, 0.5, 0.4187], ["N", 0.1667, 0.8333, 0.4187], ["N", 0.0, 0.0, 0.4187], ["N", 0.1667, 0.3333, 0.4187], ["N", 0.3333, 0.6667, 0.4187], ["N", 0.3333, 0.1667, 0.4187], ["N", 0.5, 0.5, 0.4187], ["N", 0.6667, 0.8333, 0.4187], ["N", 0.5, 0.0, 0.4187], ["N", 0.6667, 0.3333, 0.4187], ["N", 0.8333, 0.6667, 0.4187], ["N", 0.8333, 0.1667, 0.4187], ["Ga", 0.0, 0.5, 0.377], ["Ga", 0.1667, 0.8333, 0.377], ["Ga", 0.0, 0.0, 0.377], ["Ga", 0.1667, 0.3333, 0.377], ["Ga", 0.3333, 0.6667, 0.377], ["Ga", 0.3333, 0.1667, 0.377], ["Ga", 0.5, 0.5, 0.377], ["Ga", 0.6667, 0.8333, 0.377], ["Ga", 0.5, 0.0, 0.377], ["Ga", 0.6667, 0.3333, 0.377], ["Ga", 0.8333, 0.6667, 0.377], ["Ga", 0.8333, 0.1667, 0.377], ["N", 0.1667, 0.6667, 0.3633], ["N", 0.3333, 1.0, 0.3633], ["N", 0.1667, 0.1667, 0.3633], ["N", 0.3333, 0.5, 0.3633], ["N", 0.5, 0.8333, 0.3633], ["N", 0.5, 0.3333, 0.3633], ["N", 0.6667, 0.6667, 0.3633], ["N", 0.8333, 1.0, 0.3633], ["N", 0.6667, 0.1667, 0.3633], ["N", 0.8333, 0.5, 0.3633], ["N", 0.0, 0.8333, 0.3633], ["N", 1.0, 0.3333, 0.3633], ["H", 0.3333, 1.0, 0.3416], ["H", 0.1667, 0.1667, 0.3416], ["H", 0.3333, 0.5, 0.3416], ["H", 0.5, 0.8333, 0.3416], ["H", 0.6667, 0.6667, 0.3416], ["H", 0.6667, 0.1667, 0.3416], ["H", 0.8333, 0.5, 0.3416], ["H", 0.0, 0.8333, 0.3416], ["H", 1.0, 0.3333, 0.3416], ["Ga", 0.0041, 0.4981, 0.0008], ["Ga", 0.1727, 0.8363, 0.0015], ["Ga", 0.9992, 0.0026, 0.0003], ["Ga", 0.1683, 0.3352, 0.999], ["Ga", 0.3366, 0.6669, 0.9991], ["Ga", 0.3377, 0.1673, 1.0], ["Ga", 0.4983, 0.498, 0.9985], ["Ga", 0.6681, 0.8373, 0.9988], ["Ga", 0.5012, 0.0001, 0.9985], ["Ga", 0.6655, 0.3314, 0.0003], ["Ga", 0.8344, 0.6671, 0.0067], ["Ga", 0.8354, 0.167, 0.998], ["N", 0.1698, 0.6667, 0.0139], ["N", 0.3367, 0.0017, 0.0147], ["N", 0.1679, 0.1679, 0.0134], ["N", 0.3346, 0.5004, 0.0132], ["N", 0.5013, 0.8324, 0.0134], ["N", 0.503, 0.3368, 0.0141], ["N", 0.6664, 0.6675, 0.0126], ["N", 0.8331, 0.0002, 0.0138], ["N", 0.6695, 0.1676, 0.0136], ["N", 0.8358, 0.5, 0.0134], ["N", 0.0021, 0.8354, 0.0135], ["N", 0.0016, 0.3315, 0.0138], ["Ga", 0.168, 0.6666, 0.0553], ["Ga", 0.3351, 0.0012, 0.0555], ["Ga", 0.1674, 0.1677, 0.0549], ["Ga", 0.333, 0.4999, 0.0548], ["Ga", 0.4998, 0.8336, 0.0548], ["Ga", 0.5001, 0.3337, 0.0552], ["Ga", 0.6642, 0.6669, 0.0554], ["Ga", 0.8329, 0.0006, 0.0551], ["Ga", 0.667, 0.166, 0.0548], ["Ga", 0.8335, 0.4979, 0.0559], ["Ga", 0.0021, 0.8357, 0.056], ["Ga", 0.0001, 0.3318, 0.0551], ["N", 0.0, 0.5, 0.0691], ["N", 0.1667, 0.8333, 0.0691], ["N", 0.0, 0.0, 0.0691], ["N", 0.1667, 0.3333, 0.0691], ["N", 0.3333, 0.6667, 0.0691], ["N", 0.3333, 0.1667, 0.0691], ["N", 0.5, 0.5, 0.0691], ["N", 0.6667, 0.8333, 0.0691], ["N", 0.5, 0.0, 0.0691], ["N", 0.6667, 0.3333, 0.0691], ["N", 0.8333, 0.6667, 0.0691], ["N", 0.8333, 0.1667, 0.0691], ["Ga", 0.0, 0.5, 0.1108], ["Ga", 0.1667, 0.8333, 0.1108], ["Ga", 0.0, 0.0, 0.1108], ["Ga", 0.1667, 0.3333, 0.1108], ["Ga", 0.3333, 0.6667, 0.1108], ["Ga", 0.3333, 0.1667, 0.1108], ["Ga", 0.5, 0.5, 0.1108], ["Ga", 0.6667, 0.8333, 0.1108], ["Ga", 0.5, 0.0, 0.1108], ["Ga", 0.6667, 0.3333, 0.1108], ["Ga", 0.8333, 0.6667, 0.1108], ["Ga", 0.8333, 0.1667, 0.1108], ["N", 0.1667, 0.6667, 0.1245], ["N", 0.3333, 1.0, 0.1245], ["N", 0.1667, 0.1667, 0.1245], ["N", 0.3333, 0.5, 0.1245], ["N", 0.5, 0.8333, 0.1245], ["N", 0.5, 0.3333, 0.1245], ["N", 0.6667, 0.6667, 0.1245], ["N", 0.8333, 1.0, 0.1245], ["N", 0.6667, 0.1667, 0.1245], ["N", 0.8333, 0.5, 0.1245], ["N", 0.0, 0.8333, 0.1245], ["N", 1.0, 0.3333, 0.1245], ["Ga", 0.1667, 0.6667, 0.1662], ["Ga", 0.3333, 1.0, 0.1662], ["Ga", 0.1667, 0.1667, 0.1662], ["Ga", 0.3333, 0.5, 0.1662], ["Ga", 0.5, 0.8333, 0.1662], ["Ga", 0.5, 0.3333, 0.1662], ["Ga", 0.6667, 0.6667, 0.1662], ["Ga", 0.8333, 1.0, 0.1662], ["Ga", 0.6667, 0.1667, 0.1662], ["Ga", 0.8333, 0.5, 0.1662], ["Ga", 0.0, 0.8333, 0.1662], ["Ga", 1.0, 0.3333, 0.1662], ["N", 0.0, 0.5, 0.1799], ["N", 0.1667, 0.8333, 0.1799], ["N", 0.0, 0.0, 0.1799], ["N", 0.1667, 0.3333, 0.1799], ["N", 0.3333, 0.6667, 0.1799], ["N", 0.3333, 0.1667, 0.1799], ["N", 0.5, 0.5, 0.1799], ["N", 0.6667, 0.8333, 0.1799], ["N", 0.5, 0.0, 0.1799], ["N", 0.6667, 0.3333, 0.1799], ["N", 0.8333, 0.6667, 0.1799], ["N", 0.8333, 0.1667, 0.1799], ["Ga", 0.0, 0.5, 0.2216], ["Ga", 0.1667, 0.8333, 0.2216], ["Ga", 0.0, 0.0, 0.2216], ["Ga", 0.1667, 0.3333, 0.2216], ["Ga", 0.3333, 0.6667, 0.2216], ["Ga", 0.3333, 0.1667, 0.2216], ["Ga", 0.5, 0.5, 0.2216], ["Ga", 0.6667, 0.8333, 0.2216], ["Ga", 0.5, 0.0, 0.2216], ["Ga", 0.6667, 0.3333, 0.2216], ["Ga", 0.8333, 0.6667, 0.2216], ["Ga", 0.8333, 0.1667, 0.2216], ["N", 0.1667, 0.6667, 0.2353], ["N", 0.3333, 1.0, 0.2353], ["N", 0.1667, 0.1667, 0.2353], ["N", 0.3333, 0.5, 0.2353], ["N", 0.5, 0.8333, 0.2353], ["N", 0.5, 0.3333, 0.2353], ["N", 0.6667, 0.6667, 0.2353], ["N", 0.8333, 1.0, 0.2353], ["N", 0.6667, 0.1667, 0.2353], ["N", 0.8333, 0.5, 0.2353], ["N", 0.0, 0.8333, 0.2353], ["N", 1.0, 0.3333, 0.2353], ["H", 0.3333, 1.0, 0.2571], ["H", 0.1667, 0.1667, 0.2571], ["H", 0.3333, 0.5, 0.2571], ["H", 0.5, 0.8333, 0.2571], ["H", 0.6667, 0.6667, 0.2571], ["H", 0.6667, 0.1667, 0.2571], ["H", 0.8333, 0.5, 0.2571], ["H", 0.0, 0.8333, 0.2571], ["H", 1.0, 0.3333, 0.2571], ["Sc", 0.3527, 0.511, 0.9303], ["Sc", 0.2579, 0.9968, 0.7273], ["O", 0.3069, 0.6899, 0.8016], ["O", 0.7957, 0.2761, 0.6891], ["O", 0.6576, 0.1475, 0.8508], ["O", 0.4415, 0.1535, 0.6923], ["N", 0.4241, 0.8233, 0.8571], ["O", 0.995, 0.8597, 0.8133], ["O", 0.6195, 0.439, 0.8968], ["N", 0.9165, 0.4701, 0.854], ["Sc", 0.4454, 0.2835, 0.8749], ["Sc", 0.5112, 0.3452, 0.9376], ["O", 0.4591, 0.5732, 0.8291], ["O", 0.1723, 0.3379, 0.9588], ["O", 0.146, 0.9826, 0.6887], ["O", 0.3326, 0.6931, 0.7442], ["O", 0.3361, 0.3202, 0.9138], ["O", 0.3417, 0.6632, 0.9589], ["O", 0.6398, 0.3303, 0.6378], ["Zr", 0.7522, 0.0395, 0.6643], ["O", 0.5031, 0.9961, 0.6373], ["Sc", 0.3721, 0.8691, 0.7746], ["O", 0.5086, 0.6697, 0.9088], ["O", 0.7211, 0.2689, 0.8006], ["O", 0.053, 0.0052, 0.8618], ["O", 0.3274, 0.1474, 0.6402], ["Zr", 0.1906, 0.5156, 0.778], ["O", 0.7008, 0.8298, 0.8455], ["O", 0.3899, 0.0906, 0.8582], ["Zr", 0.6713, 0.1717, 0.9381], ["Sc", 0.5001, 0.8292, 0.9345], ["O", 0.8309, 0.6795, 0.6372], ["O", 0.1686, 0.5183, 0.6897], ["N", 0.5056, 0.6752, 0.6892], ["O", 0.8353, 0.8525, 0.9047], ["O", 0.0139, 0.173, 0.9128], ["Sc", 0.5106, 0.0133, 0.8785], ["N", 0.5047, 0.9986, 0.9589], ["Zr", 0.856, 0.418, 0.7716], ["Zr", 0.1496, 0.6689, 0.9381], ["N", 0.1113, 0.0153, 0.7501], ["O", 0.4534, 0.0145, 0.7415], ["O", 0.5929, 0.0017, 0.6915], ["O", 0.6598, 0.0029, 0.9118], ["Zr", 0.0111, 0.8122, 0.7717], ["O", 0.8344, 0.3307, 0.9125], ["O", 0.6921, 0.8606, 0.6401], ["Sc", 0.0977, 0.1631, 0.7761], ["N", 0.1281, 0.7957, 0.8573], ["O", 0.2943, 0.8186, 0.6922], ["N", 1.0, 0.6582, 0.9111], ["Sc", 0.6741, 0.7102, 0.8808], ["N", 0.3412, 0.1696, 0.9604], ["O", 0.9998, 0.3797, 0.799], ["Zr", 0.3392, 0.5254, 0.6706], ["O", 0.291, 0.6161, 0.6369], ["Zr", 0.358, 0.9815, 0.6633], ["Sc", 0.5036, 0.8172, 0.7161], ["Sc", 0.8077, 0.4321, 0.6635], ["O", 0.9925, 0.0108, 0.9608], ["O", 0.7026, 0.9107, 0.7349], ["Sc", 0.9058, 0.9549, 0.7246], ["O", 0.568, 0.92, 0.7913], ["O", 0.9456, 0.1722, 0.848], ["O", 0.5086, 0.3256, 0.83], ["Sc", 0.097, 0.1951, 0.8726], ["Zr", 0.2363, 0.708, 0.8754], ["N", 0.2578, 0.3828, 0.7803], ["Zr", 0.0179, 0.8361, 0.8905], ["Zr", 0.9941, 0.8108, 0.6632], ["O", 0.8334, 0.6714, 0.8671], ["O", 0.834, 0.7979, 0.69], ["O", 0.9628, 0.1499, 0.743], ["O", 0.1961, 0.1537, 0.813], ["N", 0.6629, 0.4925, 0.6837], ["Sc", 0.4847, 0.3277, 0.6647], ["Sc", 0.5275, 0.1568, 0.8205], ["O", 0.7696, 0.2122, 0.7445], ["Zr", 0.8315, 0.9931, 0.9336], ["Sc", 0.2062, 0.9893, 0.8326], ["Sc", 0.941, 0.2819, 0.7178], ["O", 0.9382, 0.1047, 0.6873], ["O", 0.173, 0.8085, 0.7492], ["Sc", 0.6606, 0.6718, 0.6639], ["O", 0.1666, 0.0048, 0.9145], ["N", 0.1711, 0.8274, 0.6405], ["Sc", 0.9515, 0.6572, 0.8323], ["O", 0.8318, 0.1782, 0.6353], ["O", 0.661, 0.3306, 0.9609], ["Zr", 0.3566, 0.3682, 0.8178], ["N", 0.9775, 0.6381, 0.6896], ["O", 0.677, 0.8509, 0.9594], ["N", 0.3237, 0.8297, 0.9112], ["O", 0.0152, 0.9961, 0.6386], ["Sc", 0.162, 0.6571, 0.7205], ["O", 0.7439, 0.441, 0.7405], ["O", 0.3468, 0.996, 0.8026], ["Zr", 0.8023, 0.6038, 0.7148], ["Sc", 0.6108, 0.1656, 0.7156], ["Zr", 0.8601, 0.2882, 0.8336], ["Sc", 0.8968, 0.9676, 0.8313], ["Sc", 0.336, 0.9983, 0.9367], ["O", 0.9761, 0.4969, 0.6366], ["Sc", 0.7493, 0.0439, 0.7671], ["O", 0.0375, 0.4664, 0.7435], ["O", 0.2921, 0.3212, 0.8594], ["O", 0.853, 0.7631, 0.7454], ["Zr", 0.178, 0.1619, 0.9395], ["Zr", 0.8319, 0.4911, 0.8909], ["O", 0.2923, 0.3232, 0.677], ["Sc", 0.1317, 0.1337, 0.6689], ["O", 0.1786, 0.5202, 0.9113], ["O", 0.5026, 0.1604, 0.9114], ["N", 0.8411, 0.1695, 0.9577], ["O", 0.1812, 0.8332, 0.9626], ["Sc", 0.1398, 0.6378, 0.6589], ["O", 0.4888, 0.5068, 0.6395], ["O", 0.4921, 0.492, 0.9594], ["N", 0.9483, 0.6118, 0.7889], ["Sc", 0.0027, 0.34, 0.9338], ["O", 0.8904, 0.0412, 0.7938], ["O", 0.0222, 0.4958, 0.9621], ["Zr", 0.5028, 0.7697, 0.8243]]}, "definitions": "The barrier for holes is the channel's valence edge less the insulator's, and that for electrons is the insulator's conduction edge less the channel's. By our own rule, the glass's valence edge passes over one filled level for every 20 anions, which in oxides usually puts it 0.2 to 0.7 eV under the highest, and with nitrogen can put it further. Its conduction edge passes over up to as many empty levels that are spread over fewer than ten atoms.", "run_times": ["r²SCAN and HSE06 on the channel's crystal (4 atoms): 11 s on 16 vCPUs (Intel Xeon).", "melt, quench and vibrations of the glass with PET-MAD, 6 runs (107 atoms): 2,643 to 2,856 s each on 4 vCPUs (AMD EPYC).", "r²SCAN relaxation of the glass in the DFT code, 6 runs (107 atoms): 158 to 293 s each on 16 vCPUs (Intel Xeon).", "levels of the glass in the DFT code, once with HSE06 and twice with dielectric-dependent PBE0, 6 runs (107 atoms): 425 to 522 s each on 16 vCPUs (Intel Xeon).", "melt and quench of the insulator on the channel with PET-MAD, 10 runs (291 atoms): 739 to 2,515 s each on 16 vCPUs (AMD EPYC, Intel Xeon).", "r²SCAN relaxation of the stack in the DFT code, 10 runs (381 atoms): 373 to 883 s each on 16 vCPUs (Intel Xeon)."]}